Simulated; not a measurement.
{"formula": "AsPO5", "space_group": "P2_12_12_1", "property": "electric field gradients and quadrupole couplings", "method": {"name": "r²SCAN", "program": "dft", "known_error": "In our tests on 74 crystals, 83 quadrupole couplings of various elements lay typically 10% from the measured ones, and within 25% four times in five, though small ones can be far off."}, "notes": ["The gradients are for atoms at rest. Vzz is the tensor's principal value of largest size. A coupling is the size of eQVzz/h, for the isotope's tabulated quadrupole moment Q (Stone, IAEA, INDC(NDS)-0833, 2021). A site's number counts its element's sites in the structure's order.", "The remaining notes are on the crystal's structure and ground state.", "The gap in r²SCAN is typically 20 to 30% too narrow, by our tests."], "values": {"sites": {"As": {"Vzz_1e21_V_per_m2": 5.02, "asymmetry": 0.71, "Vzz_axis": "towards a neighbouring O", "isotope": "75As", "quadrupole_coupling_size_MHz": 37.8, "highest_NQR_line_MHz": 20.4}, "P": {"Vzz_1e21_V_per_m2": 1.42, "asymmetry": 0.62}, "O1": {"Vzz_1e21_V_per_m2": 13.5, "asymmetry": 0.58, "isotope": "17O", "quadrupole_coupling_size_MHz": 8.33, "highest_NQR_line_MHz": 2.36}, "O2": {"Vzz_1e21_V_per_m2": 15.9, "asymmetry": 0.62, "isotope": "17O", "quadrupole_coupling_size_MHz": 9.83, "highest_NQR_line_MHz": 2.77}, "O3": {"Vzz_1e21_V_per_m2": 14.6, "asymmetry": 0.36, "isotope": "17O", "quadrupole_coupling_size_MHz": 9.06, "highest_NQR_line_MHz": 2.65}, "O4": {"Vzz_1e21_V_per_m2": 14.3, "asymmetry": 0.46, "isotope": "17O", "quadrupole_coupling_size_MHz": 8.82, "highest_NQR_line_MHz": 2.55}, "O5": {"Vzz_1e21_V_per_m2": 13.1, "asymmetry": 0.55, "isotope": "17O", "quadrupole_coupling_size_MHz": 8.11, "highest_NQR_line_MHz": 2.31}}}, "structure": {"cell": {"a": 4.549, "b": 8.181, "c": 8.471}, "sites": [["As", "4a", 0.1229, 0.1501, 0.4017], ["P", "4a", 0.1121, 0.534, 0.7828], ["O", "4a", 0.0436, 0.5037, 0.9597], ["O", "4a", 0.0886, 0.82, 0.0394], ["O", "4a", 0.1571, 0.5964, 0.2465], ["O", "4a", 0.1636, 0.0206, 0.8216], ["O", "4a", 0.2136, 0.7117, 0.7521]], "relaxed_in": "r²SCAN", "starting_structure": "a measured one from the Crystallography Open Database"}, "ground_state": {"method": "r²SCAN", "program": "dft", "energy_above_hull_meV_per_atom": 0, "magnetic_order": "none"}, "notes_on_the_results": {"notes": ["By Löwdin's projections, As's p orbital along the axis of Vzz holds 0.63 electrons, and the two across it 0.65 each on average. These counts move charge from anions to cations, so they compare only between sites with like neighbours, and to about 0.03 electron. In our tests an imbalance of under 0.2 electron followed the gradient poorly.", "The remaining notes are on the crystal's structure and ground state.", "An estimate puts this formula's other structure higher. It rests on a stored DFT result in the DFT code's r²SCAN+rVV10, shifted by a fit to the scale of the DFT code's r²SCAN. Only the shift depends on a structure that a learned potential relaxed."]}, "run_times": {"this_property": ["r²SCAN single point with electric field gradients (28 atoms, 128 k-points): 11 s on 16 vCPUs (AMD EPYC).", "r²SCAN single point (28 atoms, 128 k-points): 16 s on 16 vCPUs (AMD EPYC).", "Together these used 7.2 vCPU-minutes."]}}